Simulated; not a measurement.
{"formula": "Ag2FeCrO4", "space_group": "P-3m1", "property": "orbital make-up of the electronic states", "method": {"name": "r²SCAN+U (U = 2.5 eV on Fe and 1 eV on Cr), with Löwdin's projections of the states", "program": "our DFT code", "known_error": "In our tests on eleven compounds of Cr to Ni, VASP's U, which acts on other orbitals than our DFT code's, gave the d states 1 to 9 points more of the valence edge, in one made the lowest empty state another band's, and moved the d states' centre up by up to 0.4 eV and the anion's p down by up to 0.6 in the five where those were compared, while another choice of orbitals often changes a share by 10 to 60% of itself."}, "notes": ["Our DFT code projects the states on free atoms' orbitals, made orthogonal by Löwdin's method, and our own script averages over energy, so counts and shares are approximate.", "A shell's centre is the mean energy of the middle 80% of its filled states, over all its element's atoms, and its marks are the means around their 10% and 90% points. Its count includes its share of the bonds, so a formally empty shell has one too.", "What a shell has below the lowest energy that is counted, as in the 2s bands of N, O and F, is left out, so its count can be short.", "Energies are from the valence-band top, and states are counted down to −12 eV. A shell may have gaps between its marks, so its centre is a mean and needn't be a level. Weight in a distant band can pull a mark far out, and the centre too.", "The U lowers the filled states of the shell that it acts on and raises the empty ones, so these figures depend on its size.", "The shares of the highest filled and the lowest empty state are means over any states that are degenerate with them. Those within 0.3 eV can differ, since a flatter band nearby can outweigh that state.", "The rest of the states lies in shells that aren't named, such as most elements' outer s, or in no orbital, as between the atoms. At the lowest empty state it is so large that the named shells are a poor description. Most metals' empty p shells aren't projected on, so their neighbours' counts and shares take in part of that weight.", "The remaining notes are on the crystal's structure and ground state.", "In our tests on oxides, the gap in r²SCAN with a U missed measured ones by 0.5 eV on average, and was about as often too wide as too narrow.", "r²SCAN+U can choose the wrong magnetic order, or give one to a crystal that really has none."], "caution": "The crystal's structure or ground state is in some doubt; see the notes after the results.", "values": {"filled_shells": {"Ag 4d": {"electrons_per_atom": 9.7, "centre_eV": -3.55, "lower_mark_eV": -5.1, "upper_mark_eV": -1.9}, "Fe 3d": {"electrons_per_atom": 5.6, "centre_eV": -6.48, "lower_mark_eV": -7.8, "upper_mark_eV": -2.6}, "Cr 3d": {"electrons_per_atom": 4.1, "centre_eV": -2.41, "lower_mark_eV": -5.8, "upper_mark_eV": -0.5}, "O 2p": {"electrons_per_atom": 5.1, "centre_eV": -3.89, "lower_mark_eV": -6.4, "upper_mark_eV": -1.3}}, "shares_within_0.3_eV_of_the_valence_band_top_percent": {"O 2p": 36, "Cr 3d": 28, "Ag 4d": 24, "Fe 3d": 2, "the rest": 10}, "shares_within_0.3_eV_of_the_conduction_band_bottom_percent": {"Fe 3d": 74, "O 2p": 7, "Ag 4d": 3, "Cr 3d": 2, "the rest": 14}, "shares_of_the_highest_filled_state_percent": {"O 2p": 39, "Ag 4d": 26, "Cr 3d": 24, "Fe 3d": 2, "the rest": 8}, "shares_of_the_lowest_empty_state_percent": {"Fe 3d": 32, "Ag 4d": 16, "O 2p": 6, "Cr 3d": 4, "the rest": 42}, "other_spins_edge_below_the_valence_band_top_eV": 0.28, "other_spins_edge_above_the_conduction_band_bottom_eV": 0.19, "top_and_bottom_have_opposite_spins": true}, "structure": {"cell": {"a": 3.021, "c": 12.394}, "sites": [["Ag", "2d", "1/3", "2/3", 0.2517], ["Fe", "1a", 0, 0, 0], ["Cr", "1b", 0, 0, 0.5], ["O", "2d", "1/3", "2/3", 0.0831], ["O", "2d", "1/3", "2/3", 0.4207]], "relaxed_in": "r²SCAN+U (U = 2.5 eV on Fe and 1 eV on Cr)", "starting_structure": "a calculated one from the Open Quantum Materials Database"}, "ground_state": {"method": "r²SCAN+U", "program": "our DFT code", "energy_above_hull_meV_per_atom": 2, "magnetic_order": "ferrimagnetic", "kind_of_order_is_decided_in_this_method": false}, "notes_on_the_results": {"notes": ["The remaining notes are on the crystal's structure and ground state.", "The magnetic order is undecided, since the lowest states are too close to rank with confidence.", "The gap depends on the order: in r²SCAN+U and on the same k-points, another state, with a net moment of 2.0 μB per formula unit, has a gap that is 0.09 eV wider."]}, "run_times": {"this_property": ["Our DFT code, r²SCAN+U single point with density of states (32 atoms, 60 k-points, 495-point k-mesh for the density of states, spin-polarised): 5.5 min on 16 vCPUs (AMD EPYC)."]}}